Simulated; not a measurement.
{"formula": "K(H2SeO3)(HSeO3)", "space_group": "P2_1/c", "property": "band gap under pressure", "method": {"name": "r²SCAN+rVV10, from cells of slightly less and more volume with the shape and atoms relaxed, at 0 K", "program": "dft", "known_error": "In our tests of r²SCAN on nine mostly stiff crystals without moments, the gap's dE/d ln V was on average 1.0 eV from the measured one and its dE/dP 7 meV per GPa, though a soft crystal's error per GPa can be many times that."}, "notes": ["Its molecules, chains or layers are only weakly bound to one another, so the modulus, and any slope per GPa, is rough.", "The remaining notes are on the crystal's structure and ground state.", "The gap in r²SCAN+rVV10 is typically 20 to 30% too narrow, by our tests."], "caution": "Some of these results are doubtful; see the notes after them.", "structure": {"cell": {"a": 6.2, "b": 16.084, "c": 6.076, "beta": 91.46}, "sites": [["K", "4e", 0.2518, -0.0003, 0.3168], ["H", "4e", 0.0282, 0.6718, 0.0572], ["H", "4e", 0.2367, 0.5126, 0.3777], ["H", "4e", 0.4655, 0.1785, 0.5672], ["Se", "4e", 0.2142, 0.151, 0.8254], ["Se", "4e", 0.3001, 0.6525, 0.3163], ["O", "4e", 0.0713, 0.1116, 0.6111], ["O", "4e", 0.0929, 0.7076, 0.1833], ["O", "4e", 0.1405, 0.5644, 0.384], ["O", "4e", 0.3708, 0.0691, 0.8993], ["O", "4e", 0.4058, 0.2139, 0.6872], ["O", "4e", 0.4356, 0.6129, 0.1102]], "relaxed_in": "r²SCAN+rVV10", "starting_structure": "a calculated one from the Materials Project"}, "values": {"gap_slope_with_pressure_meV_per_GPa": -35.9, "gap_slope_with_log_volume_eV": 0.78, "least_direct_gap_slope_with_log_volume_eV": 0.51, "hydrostatic_bulk_modulus_GPa": 21.8}, "ground_state": {"method": "r²SCAN+rVV10", "program": "dft", "energy_above_hull_meV_per_atom": 0, "band_gap_eV": 4.87, "magnetic_order": "none"}, "notes_on_the_results": {"notes": ["With 2% less and more volume (steps of 0.02 in ln V), and the shape and atoms relaxed, the pressure changes by +0.46 and −0.41 GPa, which is a bulk modulus of 21.8 GPa. Each 1% of volume changes a by 0.27%, b by 0.25% and c by 0.49%, and the angles too.", "The r²SCAN+rVV10 gap changes by −16 meV when squeezed and by +16 meV when stretched, so dE/d ln V is 0.78 eV and dE/dP is −35.9 meV per GPa.", "The least direct gap changes by −10 meV when squeezed and by +10 meV when stretched, so its dE/d ln V is 0.51 eV and its dE/dP is −23.4 meV per GPa.", "A slope of under 1 eV in the volume is within the method's error, so even its sign is unsure."]}, "run_times": {"this_property": ["r²SCAN+rVV10 relaxation in a fixed cell, 9 runs (48 atoms, 72 k-points): from 16 s (1 step) to 2.3 min (8 steps) on 16 vCPUs, summing to 11 min.", "r²SCAN+rVV10 single point with band energies, 3 runs (48 atoms, 16 k-points, bands at 39 k-points): 15 to 22 s each on 16 vCPUs (AMD EPYC), summing to 52 s.", "Together these used 3.0 vCPU-hours."]}}